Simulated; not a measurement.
{"formula": "FePt", "space_group": "P4/mmm", "property": "relaxed structure and ground state", "method": {"name": "vdW-DF2", "program": "VASP 6.6.1", "in_general": "The crystal is relaxed with density functional theory in VASP, a plane-wave PAW code, using vdW-DF2, a nonlocal van der Waals functional, with spin. DFT starts from a learned potential's guess (PET-MAD or PET-OMat) where that lies near the starting structure, and from the starting structure too where the guess goes far. A few collinear magnetic orders are tried wherever a moment survives, and the relaxation keeps the starting symmetry unless such an order lowers it. All this is at 0 K, for perfectly ordered crystals, without zero-point energy, spin–orbit coupling or a Hubbard U. VASP gives the energies, forces and stresses, and our own optimiser moves the atoms and the cell, with the stress corrected for the finite cutoff.", "caveats": ["This functional's exchange is a GGA's, which makes a magnetic insulator's gap far too narrow, or closes it. In our test rev-vdW-DF2 gave NiCl₂ 1.0 eV, where HSE06 gave 4.2."]}, "notes": ["This functional's exchange is a GGA's, which makes a magnetic insulator's gap far too narrow, or closes it. In our test rev-vdW-DF2 gave NiCl₂ 1.0 eV, where HSE06 gave 4.2."], "structure": {"cell": {"a": 2.816, "c": 3.86}, "sites": [["Fe", "1a", 0, 0, 0], ["Pt", "1d", 0.5, 0.5, 0.5]], "relaxed_in": "vdW-DF2", "starting_structure": "a measured one from the Crystallography Open Database", "before_relaxation": {"space_group": "P4/mmm", "cell": {"a": 2.722, "c": 3.7}, "sites": [["Fe", "1a", 0, 0, 0], ["Pt", "1d", 0.5, 0.5, 0.5]]}}, "values": {"volume_Å3_per_atom": 15.31, "density_g_per_cm3": 13.61, "formation_energy_eV_per_atom": -0.203, "band_gap_eV": 0.0, "magnetic_order": "ferromagnetic", "net_spin_moment_μB_per_formula_unit": 3.32, "largest_atomic_spin_moment_μB": 3.01}, "measured": ["Measured at an unlisted temperature: a = 2.722 Å and c = 3.700 Å (Yuasa et al., Journal of the Physical Society of Japan 63, 3129, 1994; COD 1540807). The relaxed volume is 11.7% larger."], "notes_on_the_results": {"notes": ["Relaxed FePt: space group P4/mmm, 2 atoms in the primitive cell, 15.31 Å³ per atom, 13.61 g/cm³", "Neighbours: Fe has 8 Pt at 2.77 Å and 4 Fe at 2.82 Å [cuboctahedron]. Pt has 8 Fe at 2.77 Å and 4 Pt at 2.82 Å [cuboctahedron].", "Formation energy: −0.203 eV per atom, from ferromagnetic bcc Fe (space group Im-3m) and fcc Pt (space group Fm-3m).", "Magnetism: ferromagnetic, with a net moment of 3.32 μB per formula unit (μ₀M = 1.265 T). The moments within atomic spheres, whose radii are about 0.4 of each atom's shortest bond and so grow with it, are Fe 3.01, Pt 0.40 μB.", "This is the lowest state found from 11 collinear starts. On the structure relaxed from parallel spins, rougher runs with fewer k-points give the states these energies in meV per Fe, by the share of Fe–Fe pairs that are opposed: parallel, 0; none at 2.82 Å, half at 3.86 Å and none at 3.98 Å, +16.4; none at 2.82 Å, all at 3.86 Å and none at 3.98 Å, +23; 1/4 at 2.82 Å, none at 3.86 Å and half at 3.98 Å, +43; all at 2.82 Å, all at 3.86 Å and none at 3.98 Å, +98. With each relaxed and with the full k-points, the best other state of short period lies 18.0 meV per Fe higher. An order that turns over less often, as with two layers up and two down, or unevenly, as with one spin in four, lies closer to parallel spins, at +14.1 meV per Fe with the full k-points, but isn't counted as the best other state. The list leaves out further states, from +46 up.", "Band gap (vdW-DF2): none, so it is a metal. The density of states at the Fermi level, averaged over about 0.1 eV, is 0.75 per eV per atom. Its spin polarisation is 47%, in favour of the minority spin."]}, "run_times": {"this_calculation": ["VASP, vdW-DF2 single point, 17 runs: from 16 s (2 atoms, 150 k-points, spin-polarised, light settings) to 6.8 min (8 atoms, 900 k-points, spin-polarised) on 16 vCPUs, summing to 26 min.", "The learned potential PET-OMat, finite-difference Hessian to precondition DFT's relaxation, 8 runs: from 8 s (2 atoms) to 11 s (4 atoms) on 4 vCPUs (AMD EPYC), summing to 80 s.", "VASP, vdW-DF2 relaxation, 9 runs (spin-polarised): from 84 s (2 atoms, 1,536 k-points, 3 steps) to 13 min (8 atoms, 900 k-points, 3 steps) on 16 vCPUs, summing to 54 min.", "VASP, vdW-DF2 single point with band energies (2 atoms, 3,600 k-points, bands at 326 k-points, spin-polarised): 74 s on 16 vCPUs (AMD EPYC).", "Together these used 22 vCPU-hours."]}}